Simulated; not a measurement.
{"molecule": "MoCl5(py)", "what": "How pentachloro(pyridine)molybdenum ionises, takes up an electron and breaks into ions, in the gas", "formula": "C5H5Cl5MoN", "ligands": {"py": "pyridine"}, "about": "Each species is calculated as one molecule in vacuum, in its lowest form found. Molecules are chosen to fill series, and some have never been made.", "series": ["The ions of MCl5(py), in the gas", "The ions of MoCl5L (L neutral), in the gas", "Ions by the loss of Cl from MCl5(py), in the gas", "Ions by the loss of Cl from MoCl5L (L neutral), in the gas", "Ions by the loss of py from MCl5(py), in the gas", "Ions by the loss of L from MoCl5L (L neutral), in the gas"], "method": {"program": "PySCF 2.15.1, with density fitting. Our own code converges most of its orbitals, by direct minimisation, moves the atoms, and does some of its sums in a faster order.", "structures": "Relaxed in ωB97X-D3(BJ) and def2-TZVP (def2-SVP on C and H past 12 atoms), with core potentials beyond Kr, and with diffuse s and p functions for an anion. Differences of its forces gave the harmonic vibrations. Hirshfeld's charges and spins rest on spherical, spin-restricted Hartree–Fock atoms in their ground configurations, with fractional fillings.", "search": "A neutral's shapes, conformers and spins were searched with the learned potential OrbMol-v2, and then with DFT. Each ion was relaxed in its likely spins, first in def2-SVP, from the neutral's structure, from forms that the potential proposed and, with up to 8 atoms, from stretched and bent ones. It's the lowest form that any start reached, even if its bonds changed. Other isomers weren't searched for, and may lie lower.", "energies": "Differences of single points on those structures, with all electrons and scalar relativity (X2C), in x2c-TZVPPall with diffuse s, p and d functions (on H, x2c-TZVPall with a diffuse s). Each electronic state is the lowest found in ωB97X-D3(BJ), and the other methods start from it. Open shells are unrestricted, and so is a singlet where that was found to lower it. The main method is ωB97M-V, whose VV10 term is added after convergence, and B2GP-PLYP is a double hybrid. Each species has the spin that is lowest in ωB97M-V, unless all three other functionals put another lower. PBE0, and r²SCAN more so, tend to spread a hole or an extra electron too widely, which makes such ions too stable. An anion counts only if it holds its electron, in ωB97M-V and at its own structure, since the energy of one that doesn't depends on the basis.", "shared_terms": "Every method's value includes the same spin–orbit shift, from two-component X2C with Boettger's screening, in a split-valence basis, with 30% exact and 70% non-collinear Slater exchange, whose spin part is scaled where a transition metal's spin would otherwise change. In tests that scaling itself lowered a state by up to 0.14 eV (2% of an ionisation energy), and which states had it isn't recorded. The shift can also miss much of a degenerate level's lowering, which matters most in small radicals of heavy metals. Adiabatic values and thresholds are for 0 K, with the same unscaled zero-point energies. Vertical ones have none. An affinity is positive where the anion lies below the neutral.", "neutrals_whose_search_was_refined_in_PBE0-D3(BJ)_in_dft": ["MoCl5(py)", "MoCl5", "pyridine"]}, "checks_against_measurements": ["On 24 measured vertical ionisation energies of transition metals' compounds (d⁰ and d¹⁰ halides and oxides, metallocenes and two carbonyls), ωB97M-V is off by a mean of 0.22 eV (2.3%), which passes the limit of 5% that was set beforehand, as do its trends. It had no case like this one, so this counts as unchecked.", "On 23 measured adiabatic ionisation energies of transition metals' compounds (small oxides, carbonyls, Cp compounds and three monofluorides), ωB97M-V is off by a mean of 0.22 eV (2.9%), which passes the limit of 5% that was set beforehand, as do its trends. It had no case like this one, so this counts as unchecked.", "On 36 measured adiabatic electron affinities of transition metals' compounds (mostly oxides and carbonyls, with only two halides), ωB97M-V is off by a mean of 0.20 eV (9.8%), which passes the limit of 12% that was set beforehand, as do its trends. It had no case like this one, so this counts as unchecked.", "On 14 measured vertical detachment energies (two thirds of them of metal halides' closed-shell anions), ωB97M-V is off by a mean of 0.13 eV (2.7%), but that is too few to judge. It gave no value for 1 more. Its mean signed error is -2.0%, and its largest is 0.22 eV. Its differences between related molecules are 17% off, and 5 of the 5 that are clearly not zero have the right sign. The other methods' mean errors are PBE0-D3(BJ) 11.1% on 14, r²SCAN-D4 15.0% on 14, B2GP-PLYP-D3(BJ) 5.4% on 14, CCSD(T) 1.2% on 14.", "On 16 measured thresholds of dissociative ionisation (of halomethanes, three hydrides and three carbonyls), ωB97M-V is off by a mean of 0.25 eV (2.1%), which passes the limit of 3% that was set beforehand, as do its trends. It had no case like this one, so this counts as unchecked.", "Vertical affinities and the other thresholds have no check of their own."], "check_of_the_search": "120 of these molecules, of up to 25 atoms, were drawn at random and calculated again from other starts, with twice the search. Of 63 main-group ones, 59 kept their ionisation energies and adiabatic affinity within 0.05 eV (about 0.5% of an ionisation energy), and in 1 a value changed by over 0.2 eV or only one search found the ion. Of 57 with a transition metal, 54 kept their ionisation energies and adiabatic affinity within 0.05 eV (about 0.5% of an ionisation energy), and in none a value changed by over 0.2 eV or only one search found the ion.", "check_in_a_second_code": "Psi4 1.11 repeated ωB97M-V's single points for 56 small molecules drawn at random, from its own first guess and with no search for the electronic state. Of 99 adiabatic ionisation energies and affinities, 88 agree within 0.02 eV (about 0.2% of an ionisation energy, or 1% of an affinity), and 9 differ by over 0.1 eV. In 8 of those Psi4's total energies are the higher, as they would be if it stopped in a higher state. The median difference is 0.3 meV. ", "doubts": ["Some of these results are doubtful; see the notes after them."], "ionisation": {"vertical_ionisation_energy": {"eV": {"ωB97M-V": 8.88, "PBE0-D3(BJ)": 8.51, "r²SCAN-D4": 8.12, "B2GP-PLYP-D3(BJ)": 8.07}, "agreement": "They agree on its sign, and span 0.81 eV (9% of ωB97M-V's).", "of_which_eV": {"spin–orbit": 0.02}}, "adiabatic_ionisation_energy": {"eV": {"ωB97M-V": 8.72, "PBE0-D3(BJ)": 8.39, "r²SCAN-D4": 8.1, "B2GP-PLYP-D3(BJ)": 8.04}, "agreement": "They agree on its sign, and span 0.68 eV (8% of ωB97M-V's).", "of_which_eV": {"zero-point": 0.02, "spin–orbit": 0.02}}, "the_ion's_relaxation_from_the_neutral's_structure_in_ωB97M-V_eV": -0.18, "the_orbital_that_is_emptied_in_ωB97M-V": {"percent_on": {"Mo 4d": 61, "Cl 3p": 36}, "rms_radius_Å": 1.7, "without_that_electron_it_is_a": "singlet"}}, "attachment": {"vertical_electron_affinity": {"eV": {"ωB97M-V": 3.71, "PBE0-D3(BJ)": 3.42, "r²SCAN-D4": 3.15, "B2GP-PLYP-D3(BJ)": 3.28}, "agreement": "They agree on its sign, and span 0.56 eV (15% of ωB97M-V's).", "of_which_eV": {"spin–orbit": 0.0}}, "adiabatic_electron_affinity": {"eV": {"ωB97M-V": 4.05, "PBE0-D3(BJ)": 3.71, "r²SCAN-D4": 3.51, "B2GP-PLYP-D3(BJ)": 3.59}, "agreement": "They agree on its sign, and span 0.54 eV (13% of ωB97M-V's).", "of_which_eV": {"zero-point": 0.04, "spin–orbit": 0.0}}, "anion's_vertical_detachment_energy": {"eV": {"ωB97M-V": 4.2, "PBE0-D3(BJ)": 3.86, "r²SCAN-D4": 3.55, "B2GP-PLYP-D3(BJ)": 3.69}, "agreement": "They agree on its sign, and span 0.65 eV (15% of ωB97M-V's).", "of_which_eV": {"spin–orbit": -0.01}}, "the_ion's_relaxation_from_the_neutral's_structure_in_ωB97M-V_eV": -0.31, "the_extra_electron's_orbital_in_the_relaxed_anion_in_ωB97M-V": {"percent_on": {"Mo 4d": 65, "Cl 3p": 31}, "rms_radius_Å": 1.7, "without_that_electron_it_is_a": "doublet"}}, "breaking": {"a_threshold_is": "The least energy that an electron has to bring, for two parts at rest in their lowest forms. An ion can appear later than that, since no barrier or rate of breaking is calculated, and attachment happens only at the molecule's resonances, which aren't calculated either. A negative threshold means that the step gives out energy. To break a bond into neutrals or an ion pair, an electron usually has to excite the molecule first, which can take several eV more than the energy given. Only the breaks that are listed were calculated, and another, such as one within a ligand or the loss of H2 or HX, may need less.", "breaks": [{"parts": [{"species": "MoCl4(py)", "name": "tetrachloro(pyridine)molybdenum", "spins": {"MoCl4(py)": "triplet", "MoCl4(py)⁺": "doublet", "MoCl4(py)⁻": "quartet"}, "in_ωB97M-V_eV": {"adiabatic ionisation energy": 8.2, "adiabatic electron affinity": 2.73}}, {"species": "Cl", "name": "chlorine atom", "spins": {"Cl": "doublet", "Cl⁺": "triplet", "Cl⁻": "singlet"}, "in_ωB97M-V_eV": {"adiabatic ionisation energy": 12.99, "adiabatic electron affinity": 3.59}}], "thresholds": [{"bond dissociation energy at 0 K": "MoCl5(py) → MoCl4(py) + Cl", "eV": {"ωB97M-V": 1.65, "PBE0-D3(BJ)": 1.85, "r²SCAN-D4": 2.11, "B2GP-PLYP-D3(BJ)": 2.03}, "agreement": "They agree on its sign, and span 0.46 eV (28% of ωB97M-V's).", "of_which_eV": {"zero-point": -0.05, "spin–orbit": -0.02}}, {"dissociative ionisation": "e⁻ + MoCl5(py) → MoCl4(py)⁺ + Cl + 2 e⁻", "eV": {"ωB97M-V": 9.85, "PBE0-D3(BJ)": 9.82, "r²SCAN-D4": 9.88, "B2GP-PLYP-D3(BJ)": 9.82}, "agreement": "They agree on its sign, and span 0.06 eV (1% of ωB97M-V's).", "of_which_eV": {"zero-point": -0.03, "spin–orbit": -0.03}, "dissociation_energy_of_MoCl5(py)⁺_into_these_in_ωB97M-V_eV": 1.13}, {"dissociative ionisation": "e⁻ + MoCl5(py) → MoCl4(py) + Cl⁺ + 2 e⁻", "eV": {"ωB97M-V": 14.63, "PBE0-D3(BJ)": 14.83, "r²SCAN-D4": 15.14, "B2GP-PLYP-D3(BJ)": 14.92}, "agreement": "They agree on its sign, and span 0.51 eV (3% of ωB97M-V's).", "of_which_eV": {"zero-point": -0.05, "spin–orbit": 0.0}, "dissociation_energy_of_MoCl5(py)⁺_into_these_in_ωB97M-V_eV": 5.91}, {"dissociative attachment": "e⁻ + MoCl5(py) → MoCl4(py)⁻ + Cl", "eV": {"ωB97M-V": -1.08, "PBE0-D3(BJ)": -0.68, "r²SCAN-D4": -0.33, "B2GP-PLYP-D3(BJ)": -0.42}, "agreement": "They agree on its sign, and span 0.75 eV (69% of ωB97M-V's).", "of_which_eV": {"zero-point": -0.09, "spin–orbit": -0.02}, "dissociation_energy_of_MoCl5(py)⁻_into_these_in_ωB97M-V_eV": 2.97}, {"dissociative attachment": "e⁻ + MoCl5(py) → MoCl4(py) + Cl⁻", "eV": {"ωB97M-V": -1.94, "PBE0-D3(BJ)": -1.67, "r²SCAN-D4": -1.46, "B2GP-PLYP-D3(BJ)": -1.48}, "agreement": "They agree on its sign, and span 0.48 eV (25% of ωB97M-V's).", "of_which_eV": {"zero-point": -0.05, "spin–orbit": 0.02}, "dissociation_energy_of_MoCl5(py)⁻_into_these_in_ωB97M-V_eV": 2.11}, {"ion pair": "e⁻ + MoCl5(py) → MoCl4(py)⁺ + Cl⁻ + e⁻", "eV": {"ωB97M-V": 6.27, "PBE0-D3(BJ)": 6.3, "r²SCAN-D4": 6.31, "B2GP-PLYP-D3(BJ)": 6.31}, "agreement": "They agree on its sign, and span 0.04 eV (1% of ωB97M-V's).", "of_which_eV": {"zero-point": -0.03, "spin–orbit": 0.01}}]}, {"parts": [{"species": "MoCl5", "name": "molybdenum pentachloride", "spins": {"MoCl5": "doublet", "MoCl5⁺": "singlet", "MoCl5⁻": "triplet"}, "in_ωB97M-V_eV": {"adiabatic ionisation energy": 9.47, "adiabatic electron affinity": 4.39}}, {"species": "pyridine", "name": "pyridine", "spins": {"pyridine": "singlet", "pyridine⁺": "doublet"}, "in_ωB97M-V_eV": {"adiabatic ionisation energy": 9.12}, "notes": ["No form of pyridine⁻ was found that holds its electron and lies less than 1 eV above pyridine, in ωB97X-D3(BJ) and without zero-point energy."]}], "thresholds": [{"bond dissociation energy at 0 K": "MoCl5(py) → MoCl5 + pyridine", "eV": {"ωB97M-V": 1.11, "PBE0-D3(BJ)": 1.12, "r²SCAN-D4": 1.11, "B2GP-PLYP-D3(BJ)": 1.24}, "agreement": "They agree on its sign, and span 0.13 eV (12% of ωB97M-V's).", "of_which_eV": {"zero-point": -0.08, "spin–orbit": 0.0}}, {"dissociative ionisation": "e⁻ + MoCl5(py) → MoCl5⁺ + pyridine + 2 e⁻", "eV": {"ωB97M-V": 10.57, "PBE0-D3(BJ)": 10.29, "r²SCAN-D4": 9.99, "B2GP-PLYP-D3(BJ)": 10.12}, "agreement": "They agree on its sign, and span 0.58 eV (5% of ωB97M-V's).", "of_which_eV": {"zero-point": -0.06, "spin–orbit": 0.02}, "dissociation_energy_of_MoCl5(py)⁺_into_these_in_ωB97M-V_eV": 1.85}, {"dissociative ionisation": "e⁻ + MoCl5(py) → MoCl5 + pyridine⁺ + 2 e⁻", "eV": {"ωB97M-V": 10.23, "PBE0-D3(BJ)": 10.06, "r²SCAN-D4": 9.92, "B2GP-PLYP-D3(BJ)": 10.37}, "agreement": "They agree on its sign, and span 0.45 eV (4% of ωB97M-V's).", "of_which_eV": {"zero-point": -0.13, "spin–orbit": 0.0}, "dissociation_energy_of_MoCl5(py)⁺_into_these_in_ωB97M-V_eV": 1.51}, {"dissociative attachment": "e⁻ + MoCl5(py) → MoCl5⁻ + pyridine", "eV": {"ωB97M-V": -3.29, "PBE0-D3(BJ)": -2.98, "r²SCAN-D4": -2.78, "B2GP-PLYP-D3(BJ)": -2.74}, "agreement": "They agree on its sign, and span 0.55 eV (17% of ωB97M-V's).", "of_which_eV": {"zero-point": -0.1, "spin–orbit": 0.01}, "dissociation_energy_of_MoCl5(py)⁻_into_these_in_ωB97M-V_eV": 0.76}, {"ion pair": "e⁻ + MoCl5(py) → MoCl5⁻ + pyridine⁺ + e⁻", "eV": {"ωB97M-V": 5.83, "PBE0-D3(BJ)": 5.97, "r²SCAN-D4": 6.04, "B2GP-PLYP-D3(BJ)": 6.39}, "agreement": "They agree on its sign, and span 0.56 eV (10% of ωB97M-V's).", "of_which_eV": {"zero-point": -0.15, "spin–orbit": 0.01}}]}], "notes": ["In ωB97M-V the lowest dissociative ionisation here is e⁻ + MoCl5(py) → MoCl4(py)⁺ + Cl + 2 e⁻, at 9.85 eV. It's the lowest in the other methods too.", "In ωB97M-V the lowest dissociative attachment here is e⁻ + MoCl5(py) → MoCl5⁻ + pyridine, at -3.29 eV. It's the lowest in the other methods too."]}, "structures": [{"species": "MoCl5(py)", "spin": "doublet", "⟨S²⟩_in_ωB97M-V": 0.76, "in_ωB97X-D3(BJ)": {"parts": [{"part": "Mo", "count": 1, "Hirshfeld_charge_e": 0.65, "Hirshfeld_spin": 0.79}, {"part": "Cl", "count": 2, "distances_Å": {"Mo–Cl": 2.262}, "Hirshfeld_charge_e": -0.14, "Hirshfeld_spin": -0.01}, {"part": "Cl", "count": 2, "distances_Å": {"Mo–Cl": 2.309}, "Hirshfeld_charge_e": -0.22, "Hirshfeld_spin": 0.07}, {"part": "Cl", "count": 1, "distances_Å": {"Mo–Cl": 2.236}, "Hirshfeld_charge_e": -0.15, "Hirshfeld_spin": 0.07}, {"part": "py", "count": 1, "distances_Å": {"Mo–N": 2.289}, "Hirshfeld_charge_e": 0.22, "Hirshfeld_spin": 0.02}], "angles_degrees": {"Cl–Mo–Cl": [90, 91, 100, 160, 179], "Cl–Mo–N": [80, 89, 180]}, "zero_point_energy_eV": 2.707, "atoms_Å": "Mo 0.000 0.000 0.000; Cl -1.701 -0.401 1.436; Cl -0.406 2.266 0.178; Cl 1.699 0.160 1.445; Cl 0.361 -2.271 -0.213; Cl 1.109 0.348 -1.941; C -2.046 0.861 -2.285; C -3.092 0.799 -3.197; C -3.841 -0.373 -3.284; C -3.513 -1.439 -2.448; C -2.455 -1.295 -1.559; N -1.736 -0.167 -1.482; H -1.431 1.755 -2.183; H -3.307 1.663 -3.828; H -4.670 -0.455 -3.992; H -4.067 -2.380 -2.476; H -2.163 -2.100 -0.884"}}, {"species": "MoCl5(py)⁺", "spin": "singlet", "spins_relaxed": ["singlet", "triplet"], "starts_relaxed": {"by the learned potential": 40, "by DFT": 5}, "in_ωB97X-D3(BJ)": {"parts": [{"part": "Mo", "count": 1, "Hirshfeld_charge_e": 0.77}, {"part": "Cl", "count": 4, "distances_Å": {"Mo–Cl": 2.234}, "Hirshfeld_charge_e": -0.03}, {"part": "Cl", "count": 1, "distances_Å": {"Mo–Cl": 2.175}, "Hirshfeld_charge_e": 0.04}, {"part": "py", "count": 1, "distances_Å": {"Mo–N": 2.311}, "Hirshfeld_charge_e": 0.32}], "angles_degrees": {"Cl–Mo–Cl": [89, 98, 165], "Cl–Mo–N": [82, 180]}, "zero_point_energy_eV": 2.728, "atoms_Å": "Mo 0.000 0.000 0.000; Cl 0.533 -2.057 -0.691; Cl -1.784 -0.839 1.051; Cl 1.337 0.084 1.714; Cl 1.419 0.819 -1.519; Cl -0.894 2.035 0.227; C -1.508 0.955 -2.670; C -2.348 0.946 -3.774; C -3.129 -0.182 -4.020; C -3.035 -1.261 -3.142; C -2.170 -1.175 -2.061; N -1.418 -0.086 -1.823; H -0.886 1.824 -2.456; H -2.382 1.820 -4.428; H -3.802 -0.219 -4.881; H -3.623 -2.169 -3.286; H -2.077 -2.005 -1.361"}}, {"species": "MoCl5(py)⁻", "spin": "triplet", "⟨S²⟩_in_ωB97M-V": 2.01, "spins_relaxed": ["singlet", "triplet"], "electronic_energies_of_other_low_spins_over_this_one_eV": {"singlet": {"ωB97M-V": 0.36, "PBE0-D3(BJ)": 0.36, "r²SCAN-D4": 0.38, "B2GP-PLYP-D3(BJ)": 0.37, "note": "This is a mixture of spins (⟨S²⟩ is 1.00 in ωB97M-V), so the pure singlet's gap may differ much. It's probably about twice as large."}}, "starts_relaxed": {"by the learned potential": 40, "by DFT": 4}, "in_ωB97X-D3(BJ)": {"parts": [{"part": "Mo", "count": 1, "Hirshfeld_charge_e": 0.52, "Hirshfeld_spin": 1.64}, {"part": "Cl", "count": 2, "distances_Å": {"Mo–Cl": 2.4}, "Hirshfeld_charge_e": -0.37, "Hirshfeld_spin": 0.1}, {"part": "Cl", "count": 2, "distances_Å": {"Mo–Cl": 2.335}, "Hirshfeld_charge_e": -0.29, "Hirshfeld_spin": 0.04}, {"part": "Cl", "count": 1, "distances_Å": {"Mo–Cl": 2.278}, "Hirshfeld_charge_e": -0.26, "Hirshfeld_spin": 0.05}, {"part": "py", "count": 1, "distances_Å": {"Mo–N": 2.293}, "Hirshfeld_charge_e": 0.04, "Hirshfeld_spin": 0.03}], "angles_degrees": {"Cl–Mo–Cl": [90, 92, 100, 160, 176], "Cl–Mo–N": [80, 88, 180]}, "zero_point_energy_eV": 2.671, "atoms_Å": "Mo 0.000 0.000 0.000; Cl -0.746 2.227 0.496; Cl 1.042 0.787 -1.936; Cl 1.724 0.167 1.480; Cl -1.665 -0.848 1.400; Cl 0.622 -2.239 -0.597; C -2.168 0.917 -2.143; C -3.217 0.859 -3.057; C -3.827 -0.370 -3.304; C -3.364 -1.495 -2.623; C -2.314 -1.349 -1.720; N -1.733 -0.167 -1.492; H -1.652 1.848 -1.905; H -3.540 1.771 -3.563; H -4.652 -0.450 -4.019; H -3.806 -2.482 -2.780; H -1.906 -2.191 -1.160"}}], "notes_on_the_results": {"doubts": ["ωB97M-V lies 0.41 eV outside the other functionals' range for e⁻ + MoCl5(py) → MoCl4(py)⁻ + Cl (and over 0.3 eV for the adiabatic ionisation energy, the anion's vertical detachment energy, the adiabatic electron affinity, the vertical ionisation energy and 1 more threshold), so the main value is unsure. In smaller compounds of transition metals where it did so, CCSD(T) usually lay towards the others."]}, "run_times": ["ωB97X-D3(BJ) relaxations of a neutral species, with its vibrations, and its single points in four functionals and with spin–orbit coupling, and its ions at that structure, its Hartree–Fock orbitals and its dipole in small fields, in PySCF, 2 runs (16 to 17 atoms): 3,644 to 5,027 s each on 16 vCPUs (AMD EPYC, Intel Xeon).", "search over the ions' shapes, conformers and spins, with the learned potential OrbMol-v2, 4 runs (6 to 17 atoms): 30 to 123 s each on 4 vCPUs (AMD EPYC).", "ωB97X-D3(BJ) relaxations of a cation, with its vibrations, and its single points in four functionals and with spin–orbit coupling, in PySCF, 2 runs (16 to 17 atoms): 2,297 to 2,305 s each on 16 vCPUs (AMD EPYC).", "ωB97X-D3(BJ) relaxations of an anion, with its vibrations, and its single points in four functionals and with spin–orbit coupling, in PySCF, 2 runs (16 to 17 atoms): 2,909 to 5,408 s each on 16 vCPUs (AMD EPYC, Intel Xeon).", "search over shapes, conformers and spins, with the learned potential OrbMol-v2 (16 atoms): 64 s on 4 vCPUs (AMD EPYC).", "ωB97X-D3(BJ) relaxations of a neutral species, with its vibrations, and its single points in four functionals and with spin–orbit coupling, and its ions at that structure, its Hartree–Fock orbitals and its dipole in small fields, in PySCF, 2 runs (1 to 11 atoms): 20 to 590 s each on 4 vCPUs (AMD EPYC).", "ωB97X-D3(BJ) relaxations of a cation, with its vibrations, and its single points in four functionals and with spin–orbit coupling, in PySCF, 2 runs (1 to 11 atoms): 14 to 1,861 s each on 4 vCPUs (AMD EPYC, Intel Xeon).", "ωB97X-D3(BJ) relaxations of an anion, with its vibrations, and its single points in four functionals and with spin–orbit coupling, in PySCF (1 atoms): 13 s on 4 vCPUs (AMD EPYC).", "ωB97X-D3(BJ) relaxations of a neutral species, with its vibrations, and its single points in four functionals and with spin–orbit coupling, and its ions at that structure, its Hartree–Fock orbitals and its dipole in small fields, in PySCF (6 atoms): 1,375 s on 8 vCPUs (Intel Xeon).", "ωB97X-D3(BJ) relaxations of a cation, with its vibrations, and its single points in four functionals and with spin–orbit coupling, in PySCF (6 atoms): 2,160 s on 8 vCPUs (AMD EPYC).", "ωB97X-D3(BJ) relaxations of an anion, with its vibrations, and its single points in four functionals and with spin–orbit coupling, in PySCF (6 atoms): 1,969 s on 8 vCPUs (AMD EPYC).", "ωB97X-D3(BJ) relaxations of an anion, in PySCF (11 atoms): 216 s on 4 vCPUs (AMD EPYC)."]}